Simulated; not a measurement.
{"formula": "Ti5PdZn2", "space_group": "I4/mmm", "property": "magnetic ground state among collinear orders", "method": {"name": "r²SCAN", "program": "dft", "known_error": "On metals with no moment on V to Ni or in an f shell in our tests, it told rightly whether a magnet has a net moment or is an antiferromagnet in 4 of 7, gave moments to 7 of 18 that have no magnetic order, and made weak magnets' moments several times too large. Its competing phases and elements may have used any of our builds. Put on one zero, their energies agreed within 0.13 meV per atom in nine of ten, but about one magnetic run in fifty ended in another state."}, "notes": ["The moments are spins alone, and a site's is that within a sphere whose radius is about 0.4 of its atom's shortest bond.", "A label such as Ti2 counts that element's sites, in the structure's order.", "r²SCAN can give a metal moments that are too large, or that the real one lacks, and can choose the wrong order."], "caution": "Some of these results are doubtful; see the notes after them.", "values": {"magnetic_order": "antiferromagnetic", "kind_of_order_is_decided_in_this_method": true, "net_moment_μB_per_formula_unit": 0.0, "site_moments_μB": {"Ti2": [0.74, -0.74]}, "list_of_orders": [{"order": "the ground state's order (spins opposed in none of the Ti2–Ti2 pairs at 2.75 Å and all at 4.00 Å)", "energy_meV_per_magnetic_atom": -9.6}, {"order": "spins opposed in none of the Ti2–Ti2 pairs at 2.75 Å, all of the Ti1–Ti2 pairs at 2.93 Å and all of the Ti2–Ti2 pairs at 4.00 Å", "energy_meV_per_magnetic_atom": -2.8}, {"order": "parallel spins", "energy_meV_per_magnetic_atom": 0}]}, "structure": {"cell": {"a": 3.89, "c": 16.813}, "sites": [["Ti", "2a", 0, 0, 0], ["Ti", "8g", 0, 0.5, 0.131], ["Pd", "2b", 0, 0, 0.5], ["Zn", "4e", 0, 0, 0.2512]], "relaxed_in": "r²SCAN", "starting_structure": "a calculated one from the Alexandria database"}, "ground_state": {"method": "r²SCAN", "program": "dft", "energy_above_hull_meV_per_atom": 78}, "notes_on_the_results": {"notes": ["By their coarse meshes of k-points, the list's energies can be several meV off.", "Spins are parallel out to 3.89 Å, and opposed in all of the Ti2–Ti2 pairs at 4.00 Å and in all at 4.41 Å. The spins form alternating (001) layers, 4.0 to 4.4 Å apart.", "This is the lowest state found from 16 collinear starts. The list's distances and energies, per magnetic atom, are from rougher runs with fewer k-points, on the structure relaxed from parallel spins. With the two compared states relaxed and with the full k-points, this state lies 10.7 meV per magnetic atom below parallel spins. The list leaves out further states, from +3.1 up. The atoms that count as magnetic here are 4/5 of the Ti."]}}